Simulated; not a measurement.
{"formula": "ScNiSb", "space_group": "P6_3/mmc", "property": "plasma frequency and Fermi velocity", "method": {"name": "r²SCAN", "program": "The DFT code and BoltzTraP2 26.3.1", "known_error": "In our tests on 28 metals, its plasma frequencies missed the measured ones by 13% in the median and were mostly too high, most of all in the magnets Fe and FeSn, at 1.7 and 2.6 times the measured."}, "notes": ["BoltzTraP2 interpolated the bands from 480 irreducible k-points. The sums over the Fermi surface are at 300 K, without spin–orbit coupling. The plasma frequency is Drude's, unscreened. All electrons are taken to have one mean free path λ, which isn't calculated. Correlations that make electrons heavier are left out."], "caution": "The crystal's structure or ground state is in some doubt; see the notes after the results.", "values": {"plasma_frequency_eV": 3.27, "rms_fermi_velocity_1e5_m_per_s": 3.81, "resistivity_times_mean_free_path_1e-16_ohm_m2": 18.8, "lowest_plasma_frequency_eV": 3.08, "highest_plasma_frequency_eV": 3.62, "resistivity_times_mean_free_path_along_best_axis_1e-16_ohm_m2": 13.8, "resistivity_times_mean_free_path_along_worst_axis_1e-16_ohm_m2": 23.0}, "structure": {"cell": {"a": 4.189, "c": 14.616}, "sites": [["Sc", "2a", 0, 0, 0], ["Sc", "2b", 0, 0, 0.25], ["Ni", "4f", "1/3", "2/3", 0.158], ["Sb", "4f", "1/3", "2/3", 0.6169]], "relaxed_in": "r²SCAN", "starting_structure": "a guess, made by putting other elements into a known structure and scaling its cell"}, "ground_state": {"method": "r²SCAN", "program": "dft", "energy_above_hull_meV_per_atom": 209, "magnetic_order": "none"}, "notes_on_the_results": {"notes": ["The plasma frequency is 3.08 eV in the ab plane and 3.62 along c, with a root mean square of 3.27. On their own k-mesh, these sums have 0.52 states per eV and atom at the Fermi level.", "The resistivity times λ is 23.0 × 10⁻¹⁶ Ω m² in the ab plane and 13.8 along c, with a harmonic mean of 18.8.", "The remaining notes are on the crystal's structure and ground state.", "The crystal's relaxation moved far from the starting structure.", "The crystal lies 209 meV per atom above another structure of this formula, one from the Materials Project in space group F-43m."]}, "run_times": {"this_property": ["r²SCAN single point with band energies (12 atoms, 300 k-points, bands at 48 k-points): 52 s on 4 vCPUs (Intel Xeon).", "r²SCAN single point with band energies, 6 runs (12 atoms, 300 k-points): from 16 s (bands at 90 k-points) to 27 s (bands at 320 k-points) on 16 vCPUs (Intel Xeon), summing to 2.4 min.", "BoltzTraP2, band interpolation and Boltzmann transport, 4 runs (12 atoms, 12 bands): from 3 s (48 irreducible k-points) to 5 s (480 irreducible k-points) on 4 vCPUs (Intel Xeon), summing to 15 s.", "Together these used 42 vCPU-minutes."]}}